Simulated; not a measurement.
{"formula": "La4ZnSe2S", "space_group": "P2/m", "property": "band gap", "method": {"name": "HSE06, without phonons or spin–orbit coupling", "program": "dft", "known_error": "In our tests HSE06 closed several narrow gaps, of up to 0.3 eV, and an optical one of 0.75 eV. A zero can also be false where the real crystal has a lower symmetry."}, "notes": ["The calculation keeps the crystal's symmetry, so it could miss a gap that needs orbitals or charges to order, or atoms to pair."], "structure": {"cell": {"a": 7.455, "b": 4.215, "c": 7.514, "beta": 108.83}, "sites": [["La", "2m", 0.2573, 0, 0.7585], ["La", "2n", 0.2519, 0.5, 0.2462], ["Zn", "1a", 0, 0, 0], ["Se", "1f", 0, 0.5, 0.5], ["Se", "1g", 0.5, 0, 0.5], ["S", "1e", 0.5, 0.5, 0]], "relaxed_in": "r²SCAN+rVV10", "starting_structure": "a calculated one from the Alexandria database"}, "values": {"band_gap_eV": 0.0}, "ground_state": {"method": "r²SCAN+rVV10", "program": "dft", "energy_above_hull_meV_per_atom": 53, "band_gap_eV": 0.0, "magnetic_order": "none"}, "run_times": {"this_property": ["HSE06 single point with band energies (8 atoms, 80 k-points, bands at 12 k-points): 29 s on 16 vCPUs (AMD EPYC)."]}}